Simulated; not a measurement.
{"formula": "KHF2", "space_group": "I4/mcm", "property": "relaxed structure and ground state", "method": {"name": "BLYP", "program": "dft", "in_general": "The crystal is relaxed with density functional theory in a plane-wave PAW code, using BLYP, a GGA functional, with spin. DFT starts from a learned potential's guess (PET-MAD or PET-OMat) where that lies near the starting structure, and from the starting structure too where the guess goes far. A few collinear magnetic orders are tried wherever a moment survives, and the relaxation keeps the starting symmetry unless such an order lowers it. All this is at 0 K, for perfectly ordered crystals, without zero-point energy, spin–orbit coupling, a Hubbard U or long-range dispersion forces."}, "structure": {"cell": {"a": 5.79, "c": 6.985}, "sites": [["K", "4a", 0, 0, 0.25], ["H", "4d", 0, 0.5, 0], ["F", "8h", 0.1409, 0.6409, 0]], "relaxed_in": "BLYP", "starting_structure": "a measured one from the Crystallography Open Database", "before_relaxation": {"space_group": "I4/mcm", "cell": {"a": 5.67, "c": 6.81}, "sites": [["K", "4a", 0, 0, 0.25], ["H", "4d", 0, 0.5, 0], ["F", "8h", 0.1408, 0.6408, 0]]}}, "values": {"volume_Å3_per_atom": 14.64, "density_g_per_cm3": 2.22, "formation_energy_eV_per_atom": -2.296, "band_gap_eV": 6.81, "least_direct_gap_eV": 6.85, "magnetic_order": "none"}, "measured": ["Measured at an unlisted temperature: a = 5.670 Å and c = 6.810 Å (Peterson and Levy, The Journal of Chemical Physics, 1952; COD 1009029). The relaxed volume is 7.0% larger. In the measured cell, the relaxed fractional coordinates put every atom within 0.01 Å of its measured place."], "notes_on_the_results": {"notes": ["Relaxed KHF₂: space group I4/mcm, 8 atoms in the primitive cell, 14.64 Å³ per atom, 2.22 g/cm³", "Neighbours: K has 8 F at 2.84 Å [KF₈ square antiprism]. H has 2 F at 1.15 Å (180° apart). F has 1 H at 1.15 Å and 4 K at 2.84 Å. The shortest K–K distance is 3.49 Å.", "Formation energy: −2.296 eV per atom, from bcc K (space group Im-3m), H₂ molecules and F₂ molecules.", "Magnetism: no moments survive from a start with parallel spins.", "Band gap (BLYP): 6.81 eV, indirect, from the zone-boundary point k = (0, 0, 1) to Γ. The least direct gap is 6.85 eV, at Γ. Here k is in the reciprocal axes of the conventional cell."]}, "run_times": {"this_calculation": ["BLYP single point, 2 runs (8 atoms): 2 s (7×7×7 k-mesh) and 11 s (5×5×5 k-mesh, spin-polarised) on 4 vCPUs (AMD EPYC).", "BLYP relaxation (8 atoms, 5×5×5 k-mesh, 7 steps): 5 s on 4 vCPUs (AMD EPYC).", "BLYP single point with band energies, 2 runs (8 atoms, 72 k-points): 1 s (bands at 16 k-points) and 3 s (bands at 62 k-points) on 4 vCPUs (AMD EPYC).", "Together these used 88 vCPU-seconds."]}}